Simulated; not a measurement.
{"formula": "Sr3BiSe4", "space_group": "I4/mmm", "property": "orbital make-up of the electronic states", "method": {"name": "r²SCAN+rVV10, with Löwdin's projections of the states", "program": "our DFT code", "known_error": "In our tests on 61 crystals, our DFT code and VASP agreed within 0.05 eV on a centre and 1 point on a share nine times in ten, but another choice of orbitals often changes a share by 10 to 60% of itself, and typically moves a centre by 0.1 eV, or by 0.3 for an early metal's d and 0.7 for a metal's p."}, "notes": ["Our DFT code projects the states on free atoms' orbitals, made orthogonal by Löwdin's method, and our own script averages over energy, so counts and shares are approximate.", "A shell's centre is the mean energy of the middle 80% of its filled states, over all its element's atoms, and its marks are the means around their 10% and 90% points. Its count includes its share of the bonds, so a formally empty shell has one too.", "Energies are from the Fermi level, and states are counted down to −17 eV. A shell may have gaps between its marks, so its centre is a mean and needn't be a level. Weight in a distant band can pull a mark far out, and the centre too.", "Densities of states are of both spins, and are converged to about 5%, except beside narrow peaks and in dips. Those at the Fermi level are averaged over about 0.1 eV, so beside a steep edge they take in its tail.", "The rest of the states lies in shells that aren't named, such as most elements' outer s, or in no orbital, as between the atoms. Most metals' empty p shells aren't projected on, so their neighbours' counts and shares take in part of that weight.", "The empty d shell of Sr is projected on for the shares, and not for the counts.", "The d shell of Sr is wide enough to take in part of the neighbours' states, so its weight at the Fermi level can be too high.", "These states are calculated without spin–orbit coupling, which would split Bi 6p and Se 4p."], "values": {"filled_shells": {"Bi 6s": {"electrons_per_atom": 2.0, "centre_eV": -11.53, "lower_mark_eV": -14.0, "upper_mark_eV": -7.0}, "Bi 6p": {"electrons_per_atom": 2.7, "centre_eV": null, "lower_mark_eV": null, "upper_mark_eV": -0.3}, "Se 4p": {"electrons_per_atom": 5.2, "centre_eV": -3.7, "lower_mark_eV": -5.0, "upper_mark_eV": -2.9}}, "states_at_the_fermi_level_per_eV_per_atom": 0.11, "mean_states_per_eV_per_atom_in_ranges_from_the_fermi_level": {"−1.5 to 0 eV": 0.083, "−0.3 to 0 eV": 0.13, "0 to 0.3 eV": 0.12, "0 to 1.5 eV": 0.4}, "shares_at_the_fermi_level_percent": {"Bi 6p": 69, "Se 4p": 20, "Sr 4d": 2, "Bi 6s": 1, "the rest": 8}, "states_at_the_fermi_level_per_eV_per_atom_of_its_element": {"Sr 4d": 0.005, "Bi 6s": 0.01, "Bi 6p": 0.62, "Se 4p": 0.045}}, "structure": {"cell": {"a": 6.251, "c": 12.284}, "sites": [["Sr", "2a", 0, 0, 0], ["Sr", "4d", 0, 0.5, 0.25], ["Bi", "2b", 0, 0, 0.5], ["Se", "4c", 0, 0.5, 0], ["Se", "4e", 0, 0, 0.2541]], "relaxed_in": "r²SCAN+rVV10", "starting_structure": "a calculated one from the Alexandria database"}, "ground_state": {"method": "r²SCAN+rVV10", "program": "our DFT code", "energy_above_hull_meV_per_atom": 79, "magnetic_order": "none"}, "notes_on_the_results": {"notes": ["Part of Bi 6p lies far down, among the s bands, which pull its lower mark down to −8.4 eV, and can pull its centre too, which comes out at −3.74 eV, so neither is given as a value.", "Within 1.5 eV of the Fermi level the density of states, per eV and atom and averaged over about 0.1 eV, is highest (0.76) at +1.00 eV. Unaveraged, it is under 0.002, as in a gap or a very light band, from about −2.50 to −1.00 eV."]}, "run_times": {"this_property": ["Our DFT code, r²SCAN+rVV10 single point with density of states, 2 runs (8 atoms, 7×7×7 k-mesh, 12×12×12 k-mesh for the density of states): 17 to 23 s each on 16 vCPUs (AMD EPYC).", "Of these, the runs added for the analysis of the shells (methods run: r²SCAN+rVV10) used 4.5 vCPU-minutes.", "Of these, the runs added for the analysis of the Fermi level (methods run: r²SCAN+rVV10) used 6.1 vCPU-minutes.", "A calculation may also rest on runs that weren't added for it."]}}